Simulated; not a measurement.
{"formula": "Zr3IrAu2Al3", "space_group": "P-62m", "property": "orbital make-up of the electronic states", "method": {"name": "r²SCAN, with Löwdin's projections of the states", "program": "our DFT code", "known_error": "In our tests on 61 crystals, our DFT code and VASP agreed within 0.05 eV on a centre and 1 point on a share nine times in ten, but another choice of orbitals often changes a share by 10 to 60% of itself, and typically moves a centre by 0.1 eV, or by 0.3 for an early metal's d and 0.7 for a metal's p."}, "notes": ["Our DFT code projects the states on free atoms' orbitals, made orthogonal by Löwdin's method, and our own script averages over energy, so counts and shares are approximate.", "A shell's centre is the mean energy of the middle 80% of its filled states, over all its element's atoms, and its marks are the means around their 10% and 90% points. Its count includes its share of the bonds, so a formally empty shell has one too.", "Energies are from the Fermi level, and states are counted down to −12 eV, or −17 for Zr 4d and Al 3p. A shell may have gaps between its marks, so its centre is a mean and needn't be a level. Weight in a distant band can pull a mark far out, and the centre too.", "Densities of states are of both spins, and are converged to about 5%, except beside narrow peaks and in dips. Those at the Fermi level are averaged over about 0.1 eV, so beside a steep edge they take in its tail.", "The rest of the states lies in shells that aren't named, such as most elements' outer s, or in no orbital, as between the atoms. Most metals' empty p shells aren't projected on, so their neighbours' counts and shares take in part of that weight.", "These states are calculated without spin–orbit coupling, which would split Au 5d and Ir 5d."], "values": {"filled_shells": {"Zr 4d": {"electrons_per_atom": 3.0, "centre_eV": -2.2, "lower_mark_eV": -6.0, "upper_mark_eV": -0.3}, "Ir 5d": {"electrons_per_atom": 8.0, "centre_eV": -3.3, "lower_mark_eV": -4.7, "upper_mark_eV": -1.6}, "Au 5d": {"electrons_per_atom": 9.4, "centre_eV": -5.63, "lower_mark_eV": -6.3, "upper_mark_eV": -4.5}, "Al 3p": {"electrons_per_atom": 2.5, "centre_eV": -3.21, "lower_mark_eV": -6.9, "upper_mark_eV": -0.5}}, "states_at_the_fermi_level_per_eV_per_atom": 0.46, "mean_states_per_eV_per_atom_in_ranges_from_the_fermi_level": {"−1.5 to 0 eV": 0.7, "−0.3 to 0 eV": 0.69, "0 to 0.3 eV": 0.41, "0 to 1.5 eV": 0.51}, "shares_at_the_fermi_level_percent": {"Zr 4d": 59, "Al 3p": 18, "Ir 5d": 7, "Au 5d": 6, "the rest": 11}, "states_at_the_fermi_level_per_eV_per_atom_of_its_element": {"Zr 4d": 0.82, "Ir 5d": 0.28, "Au 5d": 0.12, "Al 3p": 0.25}}, "structure": {"cell": {"a": 6.762, "c": 4.124}, "sites": [["Zr", "3f", 0.4072, 0, 0], ["Ir", "1a", 0, 0, 0], ["Au", "2d", "1/3", "2/3", 0.5], ["Al", "3g", 0.7601, 0, 0.5]], "relaxed_in": "r²SCAN", "starting_structure": "a calculated one from the Open Quantum Materials Database"}, "ground_state": {"method": "r²SCAN", "program": "our DFT code", "energy_above_hull_meV_per_atom": 0, "magnetic_order": "none"}, "notes_on_the_results": {"notes": ["Within 1.5 eV of the Fermi level the density of states, per eV and atom and averaged over about 0.1 eV, is highest (0.87) at +1.25 eV. Within 1.5 eV of the Fermi level it is lowest (0.22) at +0.65 eV."]}, "run_times": {"this_property": ["Our DFT code, r²SCAN single point with density of states (9 atoms, 324 k-points, 1,936-point k-mesh for the density of states): 51 s on 4 vCPUs (AMD EPYC)."]}}